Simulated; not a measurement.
{"formula": "C3H5CdCl3N2", "space_group": "C2/c", "property": "electric field gradients and quadrupole couplings", "method": {"name": "r²SCAN+rVV10", "program": "dft", "known_error": "In our tests on 74 crystals, 83 quadrupole couplings of various elements lay typically 10% from the measured ones, and within 25% four times in five, though small ones can be far off."}, "notes": ["The gradients are for atoms at rest. Vzz is the tensor's principal value of largest size. A coupling is the size of eQVzz/h, for the isotope's tabulated quadrupole moment Q (Stone, IAEA, INDC(NDS)-0833, 2021). A site's number counts its element's sites in the structure's order.", "Our tests had no ²H, and no ¹⁴N in a molecule. Where water or a CH₃, NH₃ or NH₄ group turns, a measured coupling is an average, and can be far smaller.", "The remaining notes are on the crystal's structure and ground state.", "The gap in r²SCAN+rVV10 is typically 20 to 30% too narrow, by our tests."], "values": {"sites": {"Cd": {"Vzz_1e21_V_per_m2": -3.07, "asymmetry": 0.59}, "C1": {"Vzz_1e21_V_per_m2": -2.79, "asymmetry": 0.28}, "C2": {"Vzz_1e21_V_per_m2": 1.59, "asymmetry": 0.62}, "C3": {"Vzz_1e21_V_per_m2": -3.17, "asymmetry": 0.43}, "N1": {"Vzz_1e21_V_per_m2": 7.02, "asymmetry": 0.74, "isotope": "14N", "quadrupole_coupling_size_MHz": 3.47, "highest_NQR_line_MHz": 3.24}, "N2": {"Vzz_1e21_V_per_m2": 7.04, "asymmetry": 0.65, "isotope": "14N", "quadrupole_coupling_size_MHz": 3.48, "highest_NQR_line_MHz": 3.18}, "H1": {"Vzz_1e21_V_per_m2": 2.62, "asymmetry": 0.21, "isotope": "2H", "quadrupole_coupling_size_MHz": 0.181, "highest_NQR_line_MHz": 0.145}, "H2": {"Vzz_1e21_V_per_m2": 2.87, "asymmetry": 0.07, "isotope": "2H", "quadrupole_coupling_size_MHz": 0.198, "highest_NQR_line_MHz": 0.152}, "H3": {"Vzz_1e21_V_per_m2": 2.96, "asymmetry": 0.06, "isotope": "2H", "quadrupole_coupling_size_MHz": 0.205, "highest_NQR_line_MHz": 0.157}, "H4": {"Vzz_1e21_V_per_m2": 2.64, "asymmetry": 0.19, "isotope": "2H", "quadrupole_coupling_size_MHz": 0.183, "highest_NQR_line_MHz": 0.146}, "H5": {"Vzz_1e21_V_per_m2": 2.86, "asymmetry": 0.06, "isotope": "2H", "quadrupole_coupling_size_MHz": 0.198, "highest_NQR_line_MHz": 0.151}, "Cl1": {"Vzz_1e21_V_per_m2": 6.21, "asymmetry": 0.31, "Vzz_axis": "at 77° to the line to its nearest atom, an H", "isotope": "35Cl", "quadrupole_coupling_size_MHz": 12.3, "highest_NQR_line_MHz": 6.24}, "Cl2": {"Vzz_1e21_V_per_m2": 1.61, "asymmetry": 0.52, "Vzz_axis": "at 20° to its shortest bond (to Cd)", "isotope": "35Cl", "quadrupole_coupling_size_MHz": 3.18, "highest_NQR_line_MHz": 1.66}, "Cl3": {"Vzz_1e21_V_per_m2": -7.79, "asymmetry": 0.32, "Vzz_axis": "at 87° to its shortest bond (to Cd)", "isotope": "35Cl", "quadrupole_coupling_size_MHz": 15.4, "highest_NQR_line_MHz": 7.83}}}, "structure": {"cell": {"a": 22.792, "b": 3.833, "c": 20.688, "beta": 121.9}, "sites": [["Cd", "8f", 0.2072, 0.0439, 0.2994], ["C", "8f", 0.0145, 0.3982, 0.427], ["C", "8f", 0.0815, 0.3059, 0.4832], ["C", "8f", 0.1236, 0.5697, 0.9583], ["N", "8f", 0.0174, 0.4313, 0.8724], ["N", "8f", 0.0832, 0.4125, 0.8915], ["H", "8f", 0.0214, 0.3187, 0.6776], ["H", "8f", 0.035, 0.3549, 0.0791], ["H", "8f", 0.0987, 0.167, 0.5356], ["H", "8f", 0.0946, 0.2927, 0.8546], ["H", "8f", 0.1786, 0.4165, 0.4833], ["Cl", "8f", 0.0829, 0.0311, 0.2667], ["Cl", "8f", 0.1724, 0.4599, 0.6913], ["Cl", "8f", 0.244, 0.4553, 0.8984]], "relaxed_in": "r²SCAN+rVV10", "starting_structure": "a measured one from the Crystallography Open Database"}, "ground_state": {"method": "r²SCAN+rVV10", "program": "dft", "energy_above_hull_meV_per_atom": 194, "magnetic_order": "none"}, "notes_on_the_results": {"notes": ["By Löwdin's projections, Cl1's p orbital along the axis of Vzz holds 1.84 electrons, and the two across it 1.91 each on average; Cl2's p orbital along the axis of Vzz holds 1.88 electrons, and the two across it 1.91 each on average; Cl3's p orbital along the axis of Vzz holds 1.97 electrons, and the two across it 1.87 each on average. These counts move charge from anions to cations, so they compare only between sites with like neighbours, and to about 0.03 electron. In our tests an imbalance of under 0.2 electron followed the gradient poorly."]}, "run_times": {"this_property": ["r²SCAN+rVV10 single point with electric field gradients (56 atoms, 60 k-points): 25 s on 16 vCPUs (AMD EPYC).", "r²SCAN+rVV10 single point (56 atoms, 60 k-points): 37 s on 16 vCPUs (AMD EPYC).", "Together these used 17 vCPU-minutes."]}}